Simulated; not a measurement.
{"formula": "Zr8C4O", "space_group": "P-4m2", "property": "Bader charges", "method": {"name": "r²SCAN, with Bader's analysis of the density", "program": "our DFT code", "known_error": "In our tests on over 100 crystals, our DFT code's and VASP's mean charges of an element differed by 0.01 e in the median, and by about 0.3 e at most, in perchlorates, where our DFT code's match a calculation with all the electrons."}, "notes": ["Sites are numbered by element in the order of the structure's list, and are given only where an element's atoms differ by 0.05 e or more.", "A Bader charge is not an oxidation state: in a salt it's usually smaller, and in an alloy it also counts how the atoms share the space.", "Our own script averages the atoms' charges, and gives any maximum of the density on a bond between two like atoms of a non-metal or metalloid to those atoms.", "Electrons between the atoms, as in an electride, count as an atom's unless the density has a maximum there."], "values": {"mean_charges_e": {"Zr": 1.33, "C": -2.28, "O": -1.5}, "charges_of_unlike_sites_e": {"Zr1": 1.11, "Zr2": 1.36, "Zr3": 1.66, "Zr4": 1.19, "C1": -2.23, "C2": -2.35, "C3": -2.28}, "mean_basin_volumes_Å3": {"Zr": 16.6, "C": 15.2, "O": 12.0}}, "structure": {"cell": {"a": 4.634, "c": 9.59}, "sites": [["Zr", "2e", 0, 0, 0.2422], ["Zr", "2f", 0.5, 0.5, 0.2612], ["Zr", "2g", 0, 0.5, 0.0141], ["Zr", "2g", 0, 0.5, 0.487], ["C", "1a", 0, 0, 0], ["C", "1c", 0.5, 0.5, 0.5], ["C", "2g", 0, 0.5, 0.2442], ["O", "1b", 0.5, 0.5, 0]], "relaxed_in": "r²SCAN", "starting_structure": "a calculated one, made by putting other elements into a structure from the Materials Project or the Crystallography Open Database and relaxing it with the learned potential PET-OMat"}, "ground_state": {"method": "r²SCAN", "program": "our DFT code", "energy_above_hull_meV_per_atom": 73, "magnetic_order": "none"}, "run_times": {"this_property": ["Our DFT code, r²SCAN single point with Bader charges (13 atoms, 432 k-points): 53 s on 4 vCPUs (Intel Xeon)."]}}